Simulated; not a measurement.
{"formula": "Na2UO3(TeO3)", "space_group": "R3", "property": "band gap", "method": {"name": "HSE06, without phonons or spin–orbit coupling, but for the values that name the coupling", "program": "dft", "known_error": "In our three tests on gaps that end in an empty f level, HSE06 without spin–orbit coupling lay 0 to 1.1 eV above the measured optical gap."}, "notes": ["The change that spin–orbit coupling makes to the gap is from HSE06 made self-consistent with it."], "structure": {"cell": {"a": 5.808, "c": 14.416}, "sites": [["Na", "3a", 0, 0, 0], ["Na", "3a", 0, 0, 0.4914], ["U", "3a", 0, 0, 0.226], ["Te", "3a", 0, 0, 0.7182], ["O", "9b", 0.0848, 0.3551, 0.3083], ["O", "9b", 0.0806, 0.7082, 0.8099]], "relaxed_in": "r²SCAN", "starting_structure": "a calculated one from the Alexandria database"}, "values": {"band_gap_eV": 2.44, "gap_type": "direct", "valence_top_at": "Γ", "conduction_bottom_at": "Γ", "least_direct_gap_eV": 2.44, "band_gap_with_spin_orbit_eV": 2.18, "gap_type_with_spin_orbit": "indirect", "least_direct_gap_with_spin_orbit_eV": 2.29}, "ground_state": {"method": "r²SCAN", "program": "dft", "energy_above_hull_meV_per_atom": 106, "band_gap_eV": 1.15, "band_gap_with_spin_orbit_eV": 1.03, "magnetic_order": "none"}, "run_times": {"this_property": ["HSE06 single point with band energies, 2 runs (10 atoms): 23 s (3×3×3 k-mesh, bands at 2 k-points) and 85 s (5×5×5 k-mesh, bands at 4 k-points) on 16 vCPUs (Intel Xeon).", "HSE06+SOC single point with band energies (10 atoms, 3×3×3 k-mesh, bands at 2 k-points): 77 s on 16 vCPUs (Intel Xeon).", "Together these used 49 vCPU-minutes."]}}